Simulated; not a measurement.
{"formula": "TmAl3C3", "space_group": "P6_3/mmc", "property": "dielectric response", "method": {"name": "r²SCAN perturbation theory, at 0 K", "program": "our DFT code", "known_error": "In our tests against measurements, in r²SCAN, electronic permittivities of main-group and closed-shell compounds were typically 4% too high (65 crystals), but no tested crystal had 4f in the core without being an oxide."}, "notes": ["In our tests on crystals that have gaps under 1.5 eV and no Pb or Bi, the electronic permittivity was up to 40% off.", "The indices and the reflectance, at normal incidence, hold well below the gap and above the vibrations, and the polarisability is by Clausius and Mossotti's relation. A single permittivity is a mean over directions, and the single index and the reflectance follow from the mean electronic permittivity. The principal indices are listed lowest first, and the birefringence is their spread.", "Tensors have x along a and y in the plane of a and b, and a Born tensor is that of the atom at its site's listed position, with a row for each direction of the field. An element's sites are numbered in the structure's order.", "The listed frequencies are harmonic, at Γ and transverse, with each degenerate set given once. Stability away from Γ wasn't calculated.", "The remaining notes are on the crystal's structure and ground state.", "Tm is calculated as trivalent, with its 4f electrons held in the core, so their moment and levels are left out. Its PAW file is pslibrary's, regenerated with an added f projector that was set by agreement with VASP.", "Tm's empty 4f level may really lie below the conduction band, and narrow the gap."], "caution": "Some of these results are doubtful; see the notes after them.", "values": {"static_permittivity": null, "electronic_permittivity": 9.73, "ionic_permittivity": null, "refractive_index": 3.12, "principal_refractive_indices": [3.073, 3.073, 3.208], "birefringence": 0.135, "reflectance_below_the_gap": 0.265, "electronic_polarisability_Å3_per_formula_unit": 15.2, "static_permittivity_tensor": null, "electronic_permittivity_tensor": [[9.45, 0, 0], [0, 9.45, 0], [0, 0, 10.3]], "born_charges_e": [{"site": "Tm", "mean": 3.93, "tensor": [[4.08, 0, 0], [0, 4.08, 0], [0, 0, 3.63]]}, {"site": "Al1", "mean": 2.89, "tensor": [[2.36, 0, 0], [0, 2.36, 0], [0, 0, 3.95]]}, {"site": "Al2", "mean": 2.32, "tensor": [[2.15, 0, 0], [0, 2.15, 0], [0, 0, 2.65]]}, {"site": "C1", "mean": -3.3, "tensor": [[-2.67, 0, 0], [0, -2.67, 0], [0, 0, -4.57]]}, {"site": "C2", "mean": -4.07, "tensor": [[-4.03, 0, 0], [0, -4.03, 0], [0, 0, -4.16]]}], "infrared_active_frequencies_cm-1": [52, 138, 261, 264, 507, 534, 741, 783], "permittivity_that_each_adds": null, "other_optical_frequencies_cm-1": [71, 118, 137, 186, 216, 235, 273, 331, 386, 404, 535, 566, 567, 613, 635, 636, 741, 849], "highest_polar_longitudinal_frequency_cm-1": 848}, "structure": {"cell": {"a": 3.398, "c": 17.126}, "sites": [["Tm", "2a", 0, 0, 0], ["Al", "2c", "1/3", "2/3", 0.25], ["Al", "4f", "1/3", "2/3", 0.6329], ["C", "2d", "1/3", "2/3", 0.75], ["C", "4f", "1/3", "2/3", 0.0913]], "relaxed_in": "r²SCAN", "starting_structure": "a calculated one from the Materials Project"}, "ground_state": {"method": "r²SCAN", "program": "our DFT code", "energy_above_hull_meV_per_atom": 0, "magnetic_order_without_4f_moments": "none"}, "notes_on_the_results": {"notes": ["The least direct gap is only 1.46 eV in r²SCAN, whose gaps are usually too narrow, so the electronic permittivity and the figures that grow with it may be too large. In our tests r²SCAN's ε∞ was 7% above measurement in GaAs, but 29% in Cu₂O, whose band edge has d states.", "The static permittivity is too unsure to count as a result. It rests on a polar vibration so soft, at 52 cm⁻¹, that a small error in the forces would change it by more than a fifth. As calculated, the static permittivity would be 20.9 in the plane of a and b and 578 along c, with a mean of 206. The polar vibrations' mean frequency, weighted by what each adds and taken over inverse squares, is only roughly 54 cm⁻¹.", "The lowest optical vibration's kinetic energy is 67% Al and 33% C, and the highest one's 82% C and 18% Al.", "The structure's symmetry forbids piezoelectricity.", "The remaining notes are on the crystal's structure and ground state.", "In r²SCAN, a gap as narrow as this crystal's is often half the real one, or less."]}, "run_times": {"this_property": ["Our DFT code, r²SCAN DFPT Γ-point phonons, permittivity and Born charges with their ground state (14 atoms, 162 k-points, 1,024-point k-mesh for the field's response in a reduced basis, 1,296-point k-mesh for the sum of the electric susceptibility): 2.5 min on 16 vCPUs (AMD EPYC).", "Our DFT code, r²SCAN DFPT Γ-point phonons with their ground state (14 atoms, 675 k-points): 2.9 min on 16 vCPUs (AMD EPYC).", "Together these used 87 vCPU-minutes."]}}